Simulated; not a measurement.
{"formula": "YBiFe2O6", "space_group": "R3", "property": "magnetic ordering temperature, exchange couplings and magnons", "method": {"name": "r²SCAN linear response, with a classical Monte Carlo", "program": "The DFT code and UppASD 6.0.2"}, "notes": ["The spins are turned slightly, with all the electrons free to relax, and the energy is mapped on E = −Σ J e·e over pairs of unit vectors, so a positive J favours parallel spins.", "The response leaves out the U with which the crystal was relaxed.", "The Curie–Weiss temperature is much rougher than an ordering temperature, and can have the wrong sign where couplings compete.", "A coupling's neighbours are the number of such pairs that an atom of its first site has, on average.", "With the same couplings, quantum spins S would have mean-field and Curie–Weiss temperatures (S + 1)/S times as large as these classical ones.", "An element's sites are numbered as they come in the structure.", "The values leave out spin–orbit coupling.", "The remaining notes are on the crystal's structure and ground state.", "In our tests on oxides, the gap in r²SCAN with a U missed measured ones by 0.5 eV on average, and was about as often too wide as too narrow.", "With spin–orbit coupling a gap in r²SCAN+U is usually too narrow, so it needn't be nearer the real one than the gap without.", "r²SCAN+U can choose the wrong magnetic order, or give one to a crystal that really has none."], "values": {"curie_temperature_K": 633, "mean_field_temperature_K": 862, "curie_weiss_temperature_K": -806, "model_keeps_the_order": true, "magnon_bandwidth_meV": 97, "mean_spins_with_what_they_induce_μB": {"Fe1": 4.74, "Fe2": 4.74}, "chief_couplings": [{"pair": "Fe1–Fe2", "distance_Å": 3.9, "neighbours": 3, "spins": "opposed", "J_meV": -42.4}, {"pair": "Fe1–Fe2", "distance_Å": 3.94, "neighbours": 3, "spins": "opposed", "J_meV": -29.1}, {"pair": "Fe1–Fe1", "distance_Å": 5.58, "neighbours": 6, "spins": "parallel", "J_meV": 0.7}]}, "structure": {"cell": {"a": 5.507, "c": 13.753}, "sites": [["Y", "3a", 0, 0, 0], ["Bi", "3a", 0, 0, 0.5004], ["Fe", "3a", 0, 0, 0.224], ["Fe", "3a", 0, 0, 0.7265], ["O", "9b", 0.076, 0.3515, 0.292], ["O", "9b", 0.0971, 0.7487, 0.7939]], "relaxed_in": "r²SCAN+U (U = 2.5 eV on Fe)", "starting_structure": "a calculated one from the Open Quantum Materials Database"}, "ground_state": {"method": "r²SCAN+U", "program": "dft", "energy_above_hull_meV_per_atom": 41, "magnetic_order": "ferrimagnetic"}, "notes_on_the_results": {"notes": ["In this calculation it is an insulator.", "All of one atom's couplings add up to: Fe1 +225, Fe2 +221 meV. In such a sum each counts as positive where it favours this order. The model fades them out between 7 and 14 Å, and each sum is of the faded ones, though the chief couplings are given whole. In the model, parallel spins lie 216 meV per spin above this order, with the structure held.", "In the model this order is stable against every small turn, so no spiral, canting or other order lies lower.", "The magnons are from linear spin-wave theory without anisotropy, and long waves travel at 34 km/s.", "The response is on a k-mesh of 196 points, with a smearing of 0.05 eV.", "For Cr, Mn, Fe and Ni, r²SCAN's couplings are usually too strong (judging by Alaei et al., arXiv:2504.15764). Classical spins order too low, which partly hides that in the temperature.", "The remaining notes are on the crystal's structure and ground state.", "Its opposed Fe moments are equal, as in an antiferromagnet, and it counts as ferrimagnetic only because no symmetry relates their sites."]}, "run_times": {"this_property": ["r²SCAN single point (10 atoms, 5×5×5 k-mesh, spin-polarised, light settings): 17 s on 4 vCPUs (Intel Xeon).", "r²SCAN single point with exchange couplings (10 atoms, 196 k-points, spin-polarised): 4.9 min on 4 vCPUs (Intel Xeon).", "UppASD, classical Heisenberg Monte Carlo temperature scan with the model's ground state and spin waves (2 spins and 178 couplings per cell, supercells of some thousands of spins): 1.8 min on 2 vCPUs (AMD EPYC).", "Together these used 24 vCPU-minutes."]}}